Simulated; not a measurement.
{"title": "Diffusion of Na through Nb, by vacancies", "series": ["Guests in Nb, on the host's site", "Na in elemental metals, on the host's site"], "method": "Plane-wave PAW DFT in our DFT code, in a neutral periodic cell of the ideal crystal, of fixed size, at 0 K, with no zero-point energy or spin–orbit coupling. The learned potential PET-OMat-S 1.0 proposed starting structures, and gives none of the values. r²SCAN relaxed them with quicker settings: a 2×2×2 k-mesh, a smearing of 0.2 eV, coarser grids, larger cores for a host's late metals, and plane waves that fade out around 390 eV. r²SCAN's energies are single points at those structures, on a 5×5×5 mesh (interpolated from a coarser one) with that cutoff at 390 eV and a search for lower electronic and magnetic states, and are extrapolated from a smearing of 0.1 eV to none. PBEsol, RPBE and optB86b-vdW gave single points on the coarse mesh, with spin only where r²SCAN has moments and with those structures stretched to each one's own lattice, and take r²SCAN's correction for the mesh.", "search": "The potential found 3 forms and tried 20 paths between them. r²SCAN then made 4 relaxations, screened the saddles that could matter by single points, and made 2 climbing-image elastic bands, from bent starts. No saddle's vibrations were calculated. The search allows one vacancy, within 5.2 Å of the guest, and at most one host atom on a wrong site, so it leaves out clusters of vacancies. This is diffusion through the perfect lattice, while in a real film grain boundaries are often much faster.", "definitions": "The migration barrier is the highest saddle of the lowest path found on which the guest can travel without end, over the defect's lowest form. The pair has to travel as a whole, so the vacancy must also get round the guest, or leave it and come back. A binding energy is positive where the two attract. The activation energies are the highest saddle over the lone guest on its site, with and without the cost of making the vacancy, and hold at low temperature while few guests are paired. But where a vacancy costs less than the binding energy, most guests on these sites are paired in equilibrium, so the one with equilibrium vacancies counts from the pair, and equals the migration barrier. Clusters aren't allowed for. A guest that prefers another sort of site has to pay that difference too. A removed host atom joins the host. A relaxation volume is by how much the defect would swell a free crystal, and directions are on the conventional cell's three axes.", "known_errors": "Against measurements, the main method's activation energies were 7% off on average (0.23 eV, and at worst 32% too low, for Pt in Pt) for self-diffusion in 9 metals, and 6% off on average (0.22 eV, and at worst 17% too high, for Al in Zr) for 14 solutes in Ni, W, Ti and Zr. Differences between guests in one host were off by 0.28 eV, which is 74% of their mean size, and 10 of the 11 over 0.3 eV had the right sign. That misses our mark for the differences. The barrier wasn't checked apart from the other terms. In tests, a final mesh 1.6 times as dense moved 9 barriers by 0.01 eV on average (0.4% of their size, and 0.03 eV at most), and 21 vacancies' formation energies by 0.03 eV on average (1.4% of their size, and 0.13 eV at most). Cells of twice the size moved 14 barriers by 0.09 eV on average (3.0% of their size, and 0.39 eV at most), and 12 vacancies' formation energies by 0.07 eV on average (2.3% of their size, and 0.29 eV at most). VASP in our DFT code's place moved 7 barriers by 0.01 eV on average (0.3% of their size, and 0.02 eV at most), and 4 vacancies' formation energies by 0.01 eV on average (0.3% of their size, and 0.02 eV at most). The search can miss a lower path or form. Of 53 routes that a test searched again, twice as hard and with other potentials, 4 ended with a saddle or a resting form over 0.1 eV lower, and 2 with one that much higher, by up to 23% of the barrier. Binding energies are less sure in proportion. The denser mesh moved 7 of them by 0.03 eV on average (9% of their size, and 0.06 eV at most), and the larger cells moved 10 by 0.04 eV (10%, and 0.14 eV at most).", "host": {"name": "Nb", "structure": "body-centred cubic", "space_group": "Im-3m (229)", "r²SCAN lattice constants, Å": [3.304, 3.304, 3.304], "r²SCAN bulk modulus, GPa": 175, "supercell": "108 sites, at least 14.02 Å from their images"}, "values": {"migration barrier, eV": {"r²SCAN": 0.75, "PBEsol": 0.74, "RPBE": 0.71, "optB86b-vdW": 0.72}, "vacancy's formation energy, eV": {"r²SCAN": 2.79, "PBEsol": 2.86, "RPBE": 2.61, "optB86b-vdW": 2.8}, "activation energy with equilibrium vacancies, eV": {"r²SCAN": 2.95, "PBEsol": 3.02, "RPBE": 2.77, "optB86b-vdW": 2.97}, "binding energy of the lowest pair, eV": {"r²SCAN": 0.59, "PBEsol": 0.58, "RPBE": 0.56, "optB86b-vdW": 0.55}, "activation energy at a fixed concentration of vacancies, eV": {"r²SCAN": 0.17, "PBEsol": 0.16, "RPBE": 0.15, "optB86b-vdW": 0.17}, "r²SCAN binding energy of a pair 4.67 Å apart, partly with the quicker settings, eV": 0.01, "the path's highest hop that moves the guest": {"in which": "the guest moves 1.77 Å", "its top over the lowest pair, eV": {"r²SCAN": 0.07, "PBEsol": 0.1, "RPBE": 0.1, "optB86b-vdW": 0.1}}, "directions": "That barrier is for travel in all three dimensions.", "agreement": "r²SCAN, PBEsol, RPBE and optB86b-vdW put the migration barrier from 0.71 to 0.75 eV, a spread of 5% of r²SCAN's value."}, "rates": {"about": "Each is log₁₀ of a rate in s⁻¹, as ν exp(−E/kT) with that functional's energy. ν is 2.5 THz, the frequency in a sine-shaped well of the limiting hop's r²SCAN height, length and mass. That leaves out the entropy and the number of equivalent hops, which can add two or more decades, and an error of 0.1 eV is 0.75 decades at 400 °C.", "one pair's passages over the highest saddle": {"100 °C": {"r²SCAN": 2.2, "PBEsol": 2.4, "RPBE": 2.8, "optB86b-vdW": 2.7}, "400 °C": {"r²SCAN": 6.7, "PBEsol": 6.8, "RPBE": 7.1, "optB86b-vdW": 7.0}, "800 °C": {"r²SCAN": 8.8, "PBEsol": 8.9, "RPBE": 9.1, "optB86b-vdW": 9.0}}, "one guest atom's, with equilibrium vacancies": {"100 °C": {"r²SCAN": -27.5, "PBEsol": -28.4, "RPBE": -25.0, "optB86b-vdW": -27.7}, "400 °C": {"r²SCAN": -9.7, "PBEsol": -10.2, "RPBE": -8.3, "optB86b-vdW": -9.8}, "800 °C": {"r²SCAN": -1.5, "PBEsol": -1.8, "RPBE": -0.6, "optB86b-vdW": -1.6}}}, "the lowest form, in r²SCAN": {"form": "The guest is on a site of Nb, 0.54 Å from its centre. Empty site: Nb (2.3 Å from the guest).", "guest's nearest atoms' distances, Å": {"Nb": [2.91, 2.91, 2.92, 3.09, 3.09, 3.09, 3.11, 3.11, 3.12, 3.28, 3.65, 3.65, 3.65]}, "guest's Bader charge, e": 0.7, "guest's Bader volume, Å³": 8.1, "guest's moment, μB": 0.0, "relaxation volume, Å³": -3.1, "atoms around the guest (x y z from it, Å)": "Nb 1.38 -2.15 -1.39; Nb 1.38 1.38 2.15; Nb -2.15 1.39 -1.39; Nb 3.06 -0.31 0.31; Nb -0.31 3.06 0.30; Nb -0.30 -0.30 -3.06; Nb -1.96 -1.95 -1.41; Nb -1.96 1.41 1.95; Nb 1.41 -1.97 1.97; Nb -1.90 -1.89 1.89"}, "the highest saddle, in r²SCAN": {"on a hop in which": "an atom of Nb moves 2.62 Å", "that atom's nearest atoms' distances, Å": {"Nb": [2.72, 2.81, 2.82, 2.84, 2.84, 2.88, 3.46, 3.46, 3.49, 3.54], "Na": [3.32]}, "guest's nearest atoms' distances, Å": {"Nb": [2.91, 2.92, 2.92, 3.02, 3.02, 3.03, 3.12, 3.13, 3.2, 3.2, 3.32, 3.5, 3.51, 3.52]}, "guest's Bader charge, e": 0.7, "guest's Bader volume, Å³": 7.7, "guest's moment, μB": 0.0, "relaxation volume, Å³": -3.7, "atoms around the guest (x y z from it, Å)": "Nb -1.94 1.53 -1.53; Nb 1.53 -1.94 -1.56; Nb 1.53 1.56 1.94; Nb -1.86 1.49 1.85; Nb -1.86 -1.85 -1.50; Nb 1.56 -1.84 1.84; Nb -1.78 -1.82 1.81; Nb 3.13 -0.13 0.12; Nb -0.17 -0.24 -3.19; Nb -0.17 3.19 0.25; Nb 0.74 2.29 -2.28"}, "path": {"about": "Energies here are r²SCAN's with the quicker settings, over form A, which is the lowest with the final ones. These hops can be repeated without end, and each round advances the guest by 0.95 Å along [1 1 1] on average.", "forms": {"A": {"energy, eV": 0.0, "form": "The guest is on a site of Nb, 0.54 Å from its centre. Empty site: Nb (2.3 Å from the guest)."}, "B": {"energy, eV": 0.57, "form": "The guest is on a site of Nb, 0.07 Å from its centre. Empty site: Nb (4.6 Å from the guest)."}}, "hops": [{"from": "A", "to": "B", "in which": "an atom of Nb moves 2.62 Å", "top, eV": 0.8}, {"from": "B", "to": "A", "in which": "an atom of Nb moves 2.62 Å", "top, eV": 0.8}, {"from": "A", "to": "A", "in which": "the guest moves 1.77 Å", "top, eV": 0.09}]}, "run_times": ["r²SCAN relaxation of the perfect supercell, in our DFT code (108 atoms): 98 s on 16 vCPUs (AMD EPYC).", "r²SCAN single points at the full cutoff, on the fine mesh with a search for lower electronic states, and on the coarse mesh, in our DFT code, 2 runs (107 to 108 atoms): 810 to 901 s each on 16 vCPUs (AMD EPYC).", "single points in PBEsol, RPBE, optB86b-vdW, in our DFT code, 2 runs (107 to 108 atoms): 170 to 197 s each on 8 vCPUs (AMD EPYC).", "relaxations of a reference crystal or molecule in each functional, in our DFT code, 4 runs (1 to 2 atoms): 5 to 18 s each on 8 vCPUs (AMD EPYC).", "a search for forms and paths with the learned potential PET-OMat-S 1.0, which only proposes structures (107 atoms): 221 s on 8 vCPUs (AMD EPYC).", "a stretch of the search for the lowest path, which is many r²SCAN relaxations and elastic bands, in our DFT code (107 atoms): 59 s on one H100.", "r²SCAN single points at the full cutoff, on the fine mesh with a search for lower electronic states, and on the coarse mesh, in our DFT code, 4 runs (107 to 108 atoms): 38 to 47 s each on one H100.", "single points in PBEsol, RPBE, optB86b-vdW, in our DFT code, 2 runs (107 to 108 atoms): 12 to 22 s each on one H100.", "a search for single sites' forms with the learned potential PET-OMat-S 1.0, which only proposes structures, 2 runs (107 to 108 atoms): 110 to 119 s each on 4 vCPUs (AMD EPYC).", "r²SCAN relaxations of one site, in our DFT code, 2 runs (107 to 108 atoms): 88 to 112 s each on 8 vCPUs (AMD EPYC)."]}